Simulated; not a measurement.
{"formula": "AgMg2InSe4", "space_group": "Cm", "property": "point defect", "of": {"defect": "Zn on In's site"}, "method": {"name": "HSE06 supercell at one k-point, with the atoms held where r²SCAN+rVV10 left them after a search in PBEsol, and corrected for its size", "program": "VASP 6.6.1, with our DFT code for the band gap and the permittivities, and pydefect 0.10.1 for the correction", "known_error": "Only two deep acceptors' levels were checked, which were 0.06 and 0.13 eV deeper than measured; it binds localised holes less deeply than our study in r²SCAN, by up to 2 eV in the widest gaps."}, "notes": ["Charges from +1 to −1 were calculated, in a supercell of 48 atoms whose images lie 10.1 Å apart. There, at one mean-value k-point, away from Γ, VASP relaxed eight defect structures with PBEsol, and then, with r²SCAN+rVV10, the best at each charge that the defect held. A relaxation stops, often at its first step in the second functional, once it is predicted to gain under 4 meV more in the first or 8 meV in the second, and that gain is counted. One that runs out of steps may have up to 50 meV left. The size correction (after Kumagai and Oba) uses a static permittivity of 8.3 to 9.8 by axis.", "Only the nearest neighbours are listed, so longer bonds may be left out.", "The remaining notes are on the crystal's structure and ground state.", "r²SCAN+rVV10 puts Cu's and Ag's filled d levels too high, so such a compound's gap is typically 0.6 to 1.1 eV too narrow, and can close."], "values": {"host_band_gap_eV": 1.16, "stable_charges": [0, -1], "further_charges_may_be_stable": true, "transition_levels": [{"charges": "0/-1", "above_valence_band_eV": 0.41, "below_conduction_band_eV": 0.75}]}, "structure": {"cell": {"a": 15.444, "b": 4.238, "c": 7.34, "beta": 117.11}, "sites": [["Ag", "2a", 0, 0, 0], ["Mg", "2a", 0.2277, 0, 0.5757], ["Mg", "2a", 0.7388, 0, 0.0929], ["In", "2a", 0.4761, 0, 0.52], ["Se", "2a", 0.1876, 0, 0.2022], ["Se", "2a", 0.413, 0, 0.7843], ["Se", "2a", 0.6687, 0, 0.6945], ["Se", "2a", 0.9296, 0, 0.2799]], "relaxed_in": "r²SCAN+rVV10", "starting_structure": "a calculated one, made by putting other elements into a structure from the Materials Project or the Crystallography Open Database and relaxing it with the learned potential PET-OMat"}, "ground_state": {"method": "r²SCAN+rVV10", "program": "our DFT code", "energy_above_hull_meV_per_atom": 36, "magnetic_order": "none"}, "notes_on_the_results": {"notes": ["VASP then ran HSE06 on three of the defect's structures and on the perfect cell, with the atoms held. Those are the states that were stable in r²SCAN or might become so, and the hybrid hasn't tested any other charge. The valence-band top is the perfect cell's highest level, moved by r²SCAN's step from its k-point to the true top, and the gap of 1.2 eV is HSE06's by our DFT code.", "As the Fermi level rises through the gap, the defect's charge goes from 0 to −1. (0/−1) lies 0.41 eV above the valence-band top and 0.75 eV below the conduction-band bottom. No positive state was found to be stable in the gap (but no starting structure put a second hole into the first one's distortion).", "Counting from the valence-band top, the study from r²SCAN+rVV10's energies, in the same gap, has (0/−1) at 0.42 eV. That study's energy at a charge of 0 isn't plain r²SCAN's, whose self-interaction tends to spread a carrier. The trapped hole's energy is taken from its orbital, as calculated in the same structure without that carrier.", "At a charge of −1, it has 4 Se at 2.38 to 2.51 Å, where In had 4 Se at 2.54 to 2.65 Å. At a charge of 0, with one unpaired electron and 79% of the atoms' spin on three Se and two Ag, it has 4 Se at 2.40 to 2.50 Å, where In had 4 Se at 2.54 to 2.65 Å.", "With self-interaction taken out, the study in r²SCAN traps a hole 0.42 eV from the valence-band top, at a charge of 0. Methods can differ by half an eV or more on such a carrier, even on one structure."]}, "run_times": {"this_property": ["Our DFT code, r²SCAN single point, 2 runs (8 atoms): 10 s (48 k-points) and 22 s (200 k-points) on 4 vCPUs (AMD EPYC).", "Our DFT code, r²SCAN single point with band energies (8 atoms, 120 k-points, bands at 146 k-points): 12 s on 16 vCPUs (AMD EPYC).", "Our DFT code, r²SCAN single point with band energies (8 atoms, 120 k-points, bands at 21 k-points): 20 s on 4 vCPUs (AMD EPYC).", "Our DFT code, HSE06 single point with band energies (8 atoms, 80 k-points, bands at 1 k-point): 86 s on 16 vCPUs (AMD EPYC).", "Our DFT code, r²SCAN single point with band energies (8 atoms, 108 k-points, bands at 4 k-points): 17 s on 4 vCPUs (AMD EPYC).", "Our DFT code, r²SCAN DFPT Γ-point phonons, permittivity and Born charges with their ground state (8 atoms, 200 k-points, further k-points of its own for the field's response): 2.0 min on 16 vCPUs (AMD EPYC).", "pydefect, finite-size charge corrections, 12 runs: 2 to 3 s each on 4 vCPUs (AMD EPYC), summing to 26 s.", "Its runs, timed or not, include those on the perfect crystal, and the semilocal search for the defect's structures."]}}